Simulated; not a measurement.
{"formula": "CoCl2", "space_group": "R-3m", "property": "the band gap in the modified Becke–Johnson potential, a semilocal stand-in for a hybrid", "method": {"name": "the mBJ potential, starting from the crystal as relaxed in r²SCAN+U+rVV10 (U = 2.3 eV on Co)", "program": "VASP 6.6.1", "run_in": "mBJ", "in_general": "Tran and Blaha's potential (2009) is made for gaps. It is self-consistent on the ground state's structure and magnetic order, without spin–orbit coupling. In our tests against measured gaps, it erred by 0.2 eV without bias for 29 common s–p semiconductors, where r²SCAN was 0.55 too low. mBJ averaged 0.7 too low for wide-gap insulators, 0.4 for empty d shells and 1.3 for copper(I). Open d shells can be far off. VASP gives the potential and its levels, and our own scripts find the band edges.", "caveats": ["The authors of mBJ fitted its two parameters to the measured band gaps of 23 solids, and this crystal may have been among them."]}, "structure": {"cell": {"a": 3.555, "c": 17.177}, "sites": [["Co", "3a", 0, 0, 0], ["Cl", "6c", 0, 0, 0.2559]], "relaxed_in": "r²SCAN+U+rVV10 (U = 2.3 eV on Co)", "starting_structure": "a measured one from the Crystallography Open Database"}, "values": {"band_gap_in_mBJ_in_eV": 4.08, "excess_of_the_least_direct_gap_over_the_band_gap_in_mBJ_in_eV": 0.04}, "notes_on_the_results": {"notes": ["Band gap in mBJ, by VASP, on the structure and in the magnetic order that r²SCAN+U+rVV10 gave: 4.08 eV, indirect. The least direct gap is 4.12 eV. That is in the zone of the magnetic cell, which is twice as large as the crystal's primitive cell and folds its bands. It has no U, but was started by a run in r²SCAN with one, in the ground state's filling of the d orbitals, and kept that filling.", "The potential's strength c, which follows from the cell's mean of |∇ρ|/ρ, is 1.36. Becke and Johnson's own potential has c = 1.", "Band gap in r²SCAN+U+rVV10 itself, by our DFT code in the ground state: 3.16 eV, indirect.", "Moments within atomic spheres in mBJ: Co 2.73 μB (r²SCAN+U+rVV10 has 2.67)."]}, "run_times": {"this_calculation": ["VASP, mBJ ground state and band-edge search, including its r²SCAN+U start (6 atoms, 100 k-points, spin-polarised): 4.2 min on 16 vCPUs (AMD EPYC)."]}}